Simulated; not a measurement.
{"film": "amorphous Ga₂O₃", "defect": "an oxygen vacancy", "series": "Oxygen vacancies in amorphous Ga₂O₃, from site to site", "method": "Plane-wave PAW DFT in our DFT code, at the one k-point (¼, ¼, ¼) and at the film's own fixed lattice. r²SCAN found the structures, with the middle of a smooth cutoff at 330 eV in the searches and then at 540 eV. HSE06, DD-PBE0 and HISS are single points at those structures, at 510 eV. DD-PBE0 has 1/ε∞ = 0.307 of exact exchange, by the film's calculated ε∞, and HISS is a double range-separated hybrid. An even number of electrons was relaxed without spin, and then tested for a lower magnetic state in r²SCAN, but in the hybrids only at saddles with a narrow gap. \"HSE06, relaxed\" is no single point, but has each structure converged again in HSE06. At each charge DFT relaxed starting structures about the site, and for a full shell that stayed there a learned potential proposed more. The lowest form at the site was taken, which needn't be the lowest in the cell. Where hops were searched, it then settled, step by step, into any lower minimum that it reaches with its electrons kept, either over less than 0.2 eV or, if that minimum is no hop away, by a way no higher than its lowest hop. Values are for the settled form unless they say otherwise. A vacancy lies at that O site of the perfect film which is left over when all O are matched to those by the least movement, so it can move while trapped electrons stay on some of the same metals. An ionised one often settles at another site, and its main level then includes that move. Annealing, which wasn't done, would let an ionised one find lower sites and the glass close up further about it, and so raise its levels. A formation energy has the Fermi level at the conduction edge, counts O from ½O₂ and H from ½H₂ at rest, and has Kumagai and Oba's correction for a charge's images. A level (q/q′) is the Fermi level at which those charges tie. Levels are counted from the same method's conduction edge in the perfect cell, with its atoms at rest, so a negative one is in the gap and a positive one in the band. That edge is at Γ, from a 2×2×2 mesh. Electrons that spread over more than a quarter of the atoms are the band's, and give no value. Atoms' shares and charges, lengths and harmonic wavenumbers are r²SCAN's. A free energy adds the ideal gas and three modes for each atom that comes or goes, and no other change in the film's vibrations or edges. To see whether the glass itself had relaxed, each full shell's form was undone, with any missing O put back in the best of up to 25 holes. A form one hop away wasn't, and may include such a gain. It's the end of one of the lowest few hops, and others may end lower. In, Ga and Zn count as bonded to O within 2.65, 2.35 and 2.5 Å, and to H within 2.45, 2.2 and 2.25. A bond to O is broken or made if it passes that by 0.15 Å on both sides. Coordinates are in Å from the O, the vacant site, the H or the middle of two H.", "film's_making": "The film is modelled by 8 cubic, periodic and stoichiometric cells of 180 atoms, with no surface and no hydrogen of their own. A learned potential cooled each from a melt, at 10 K/ps from 1,900 to 700 K, at no pressure. r²SCAN relaxed the cells to zero pressure, though a cube keeps a shear stress of about 1 GPa, and aged them: it put a vacancy (neutral, and +2) or a proton at each O, or a hydride beside each metal atom, relaxed, undid that and relaxed again, and kept any form that was over 0.04 eV lower with no O–O or metal–metal bond. A wider search can still find lower ones. A sputtered or ALD film isn't made so, and its structure may differ.", "known_errors": "At 34 sites r²SCAN's search was repeated with twice the effort and another seed. Of their 60 forms, 49 kept their energy within 0.05 eV. Seven came out lower, by up to 0.4 eV (about 30% of r²SCAN's gap), and four higher, by up to 0.75. Forms in five compositions were relaxed again in cells eight times as large, in r²SCAN at the lower cutoff and with no new search. Some bare vacancies then gave their electrons to the band, and fell by 0.4 to 1.5 eV (30% of r²SCAN's gap or more), so the small cell can hold forms that a film wouldn't. They were all three neutral ones whose filled level lay within 0.3 eV of the conduction edge, three of 13 from there to 0.7, and seven of nine at +1 within 0.6, but none of 13 deeper forms. With electrons kept at the defect, 39 levels moved by 0.05 eV (root mean square; 4% of that gap), and 81 formation energies by 0.06, but 20 others, in which more than five atoms move over 0.5 Å, by 0.18 (15%). At the same structures, 16 r²SCAN levels differed in VASP by 0.04 eV, and 40 formation energies by 0.07 (root mean squares; 3 and 5% of the gap). From each method's conduction edge, 29 levels lay on average 0.57 eV higher in r²SCAN than in the RPA with G₀W₀'s edge, and 0.40 higher in HSE06 (19 and 14% of G₀W₀'s gap). DD-PBE0's and HISS's differed from the RPA's by 2 and 5% of it (root mean squares), though their gaps are 17% wider. Where the ionised vacancy barely stays at its site, how far it settles depends on the search. ", "lab_check": "We found no measured thermodynamic level or formation energy of this defect in an amorphous film, so those and their trends with composition are unchecked. In crystalline ZnO, each method makes the vacancy deep, with no stable +1 charge, as is observed. Its filled level's depth there was 32% (1.0 eV) less than its absorption peak's energy in HSE06, which misses our bar of 0.8 eV, and 9 to 11% less in DD-PBE0 and HISS. With no bar set, 53 neutral vacancies' filled levels in amorphous InGaZnO₄ were compared with the mean optical depths of states in two sorts of transistor, which were put down to vacancies only by comparison with DFT. On average HSE06's were 17 and 31% too shallow, DD-PBE0's 36 and 13% too deep, and HISS's within 15%. HSE06's gap of amorphous InGaZnO₄ is 21% under measured ones, and DD-PBE0's and HISS's are 8 to 9% over.", "cell": {"atoms": "Ga72 O108", "side_Å": 12.91, "film's_density_g/cm³": 5.26}, "site": "cell 6, site 112 (Ga3), an O that was chosen at random, apart from its cell's others", "that_O_in_the_perfect_film": {"its_metals_(and_how_many_O_each_has)": "Ga at 1.83 Å (4 O), Ga at 1.90 Å (5 O), Ga at 1.93 Å (5 O)", "Bader_charge_e": -1.33, "electron's_potential_energy_over_the_mean_at_O_eV": -0.13, "atoms_within_3.5_Å_xyz": "O 0.00 0.00 0.00; Ga -0.48 1.27 1.23; Ga -0.93 -0.94 -1.37; Ga 1.49 -1.24 -0.03; O 0.60 -2.17 -1.36; O -0.02 -0.09 -2.84; O 1.93 -1.11 1.78; O -2.49 0.08 -1.59; O 2.68 -0.38 -1.21; O -2.32 1.49 1.13; O 0.81 1.27 2.57; O -1.14 -0.91 2.60; Ga -3.26 0.43 0.01; Ga 1.83 -0.13 -2.84; O -1.91 -2.59 -1.13; O -0.47 3.19 1.15; Ga 2.53 0.60 2.30"}, "cell's_gap_eV": {"r²SCAN": 2.29, "HSE06": 3.44, "DD-PBE0": 4.73, "HISS": 4.48, "HSE06, relaxed": 3.45}, "calculated_static_permittivity_in_the_correction": 11.1, "charges": [{"charge": "+2", "starting_structures": "29, of which 5 went to another place or bonding", "has_settled_at_another_O_site": {"its_metals_(and_how_many_O_each_has)": "Ga at 1.83 Å (4 O), Ga at 1.85 Å (4 O), Ga at 2.01 Å (5 O)", "Bader_charge_e": -1.33, "electron's_potential_energy_over_the_mean_at_O_eV": -0.07}, "from_the_chosen_site_Å": 3.68, "film's_change": {"furthest_move": "O by 3.04 Å", "move_over_0.5_Å": "7 O and 6 Ga", "bonds_broken": "11 Ga–O", "bonds_made": "10 Ga–O"}, "atoms_within_3.5_Å_xyz": "O 0.65 1.62 0.51; Ga 0.28 0.26 1.78; O -2.08 -0.31 1.15; Ga -0.31 -2.02 -1.38; Ga -0.01 2.32 -1.05; Ga -2.49 0.42 -0.46; O -1.81 -0.84 -1.63; O 0.14 -1.58 2.15; O 1.41 -1.46 -1.81; O 0.75 1.24 -2.30; O -1.83 2.00 -1.12; O 2.22 0.39 1.92; Ga 2.33 0.23 -2.13; Ga 2.57 1.91 0.68; O -0.96 -3.14 -0.07; O -0.45 1.29 3.12", "formation_energy_eV": {"r²SCAN": 4.3, "HSE06": 4.56, "DD-PBE0": 5.67, "HISS": 5.49, "HSE06, relaxed": 4.67}, "of_which_the_images'_correction_in_r²SCAN_eV": 0.46, "formation_energy_at_the_chosen_site,_before_it_settles_eV": {"r²SCAN": 5.91, "HSE06": 6.19, "DD-PBE0": 7.34, "HISS": 7.22, "HSE06, relaxed": 6.36}}, {"charge": "+1", "starting_structures": "6, of which 1 gave electrons to the conduction band", "trapped_electrons": {"of_the_highest_filled_level": "Ga with 3 O has 44% (and gains 0.62 e)"}, "film's_change": {"furthest_move": "O by 0.40 Å", "bonds_broken": "1 Ga–O", "bonds_made": "1 Ga–O"}, "trapped_electrons'_Kohn–Sham_level_eV": {"r²SCAN": -1.52, "HSE06": -2.19, "DD-PBE0": -3.35, "HISS": -2.89, "HSE06, relaxed": -2.18}, "formation_energy_eV": {"r²SCAN": 5.75, "HSE06": 5.84, "DD-PBE0": 6.42, "HISS": 6.45, "HSE06, relaxed": 5.9}, "of_which_the_images'_correction_in_r²SCAN_eV": 0.12}, {"charge": "0", "starting_structures": "28", "trapped_electrons": {"of_the_highest_filled_level": "Ga with 3 O has 21% (and gains 0.76 e), Ga with 4 O has 15% (and gains 0.49 e)", "closest_of_those_metals": "Ga–Ga at 2.53 Å, against 3.44 in the perfect film"}, "film's_change": {"furthest_move": "Ga by 0.90 Å", "move_over_0.5_Å": "2 Ga and 2 O", "bonds_broken": "6 Ga–O", "bonds_made": "4 Ga–O"}, "atoms_within_3.5_Å_xyz": "Ga -0.56 0.38 1.19; Ga -0.85 -0.74 -1.06; Ga 1.78 -1.43 -0.11; O 0.63 -2.01 -1.35; O -0.01 0.10 -2.62; O 1.90 -1.04 1.65; O 0.67 1.29 2.31; O -2.10 1.48 1.20; O -2.49 0.17 -1.52; O -1.15 -1.00 2.52; O 2.77 -0.32 -1.21; O -1.86 -2.44 -1.02; Ga -3.21 0.59 0.09; Ga 1.82 0.03 -2.79; Ga 2.43 0.66 2.19", "trapped_electrons'_Kohn–Sham_level_eV": {"r²SCAN": -2.04, "HSE06": -2.86, "DD-PBE0": -4.03, "HISS": -3.6, "HSE06, relaxed": -2.85}, "formation_energy_eV": {"r²SCAN": 4.4, "HSE06": 4.18, "DD-PBE0": 4.26, "HISS": 4.45, "HSE06, relaxed": 4.21}}], "level_(+2/0)_from_the_conduction_edge_eV": {"r²SCAN": 0.05, "HSE06": -0.19, "DD-PBE0": -0.7, "HISS": -0.52, "HSE06, relaxed": -0.23}, "stable_charge_at_the_conduction_edge,_before_any_hop": {"r²SCAN": "+2", "HSE06": "0", "DD-PBE0": "0", "HISS": "0", "HSE06, relaxed": "0"}, "those_methods_agree_on_it": false, "levels_with_every_charge_at_the_chosen_site_eV": {"(+2/0)": {"r²SCAN": -0.76, "HSE06": -1.01, "DD-PBE0": -1.54, "HISS": -1.39, "HSE06, relaxed": -1.08}, "(+2/+1)": {"r²SCAN": -0.16, "HSE06": -0.36, "DD-PBE0": -0.91, "HISS": -0.77, "HSE06, relaxed": -0.46}, "(+1/0)": {"r²SCAN": -1.36, "HSE06": -1.66, "DD-PBE0": -2.16, "HISS": -2.01, "HSE06, relaxed": -1.69}}, "correlation_energy_U_there,_the_second_electron's_level_less_the_first's_eV": {"r²SCAN": -1.2, "HSE06": -1.3, "DD-PBE0": -1.25, "HISS": -1.24, "HSE06, relaxed": -1.23}, "notes": ["At charge +2, it settled further once its search was pooled with another in this cell.", "At charge +2, the film doesn't go back once the defect is undone, but in r²SCAN stays 0.14 eV over where it began."], "note_on_the_runs": "A run of rough relaxations has up to four, with the time of all and the steps of the longest.", "run_times": ["rough r²SCAN relaxations of a search, in our DFT code, 49 runs (179 to 180 atoms): 62 to 1,014 s each on 8 vCPUs (AMD EPYC, Intel Xeon).", "relaxations with a learned potential, and not DFT, 2 runs (179 atoms): 8 to 9 s each on one shared H100.", "rough r²SCAN relaxations of a search, in our DFT code, 10 runs (179 to 180 atoms): 192 to 2,306 s each on 4 vCPUs (AMD EPYC, AMD EPYC 9755, Intel Xeon).", "r²SCAN relaxation and single point, in our DFT code, 6 runs (179 to 180 atoms): 169 to 1,138 s each on 8 vCPUs (AMD EPYC, AMD EPYC 9755, Intel Xeon).", "single points in HSE06, DD-PBE0, HISS, with the search for lower states, in our DFT code, 2 runs (179 atoms): 57 to 127 s each on one H100.", "HSE06 relaxation and single point, in our DFT code, 2 runs (179 atoms): 28 to 61 s each on one H100.", "single points in HSE06, DD-PBE0, HISS, with the search for lower states, in our DFT code, 3 runs (179 to 180 atoms): 34 to 54 s each on one H200.", "HSE06 relaxation and single point, in our DFT code, 3 runs (179 to 180 atoms): 18 to 27 s each on one H200.", "the molecule O₂ in each method, in our DFT code (2 atoms): 46 s on one H200.", "r²SCAN force constants by finite differences, in our DFT code (180 atoms): 292 s on 8 vCPUs (AMD EPYC).", "single points in r²SCAN, HSE06, DD-PBE0, HISS, with the search for lower states, in our DFT code (180 atoms): 147 s on one H200.", "single points in HSE06, with the search for lower states, in our DFT code (180 atoms): 38 s on one H200."]}